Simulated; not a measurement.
{"formula": "Ti4TaPt5", "space_group": "P4/mmm", "property": "magnetic ground state among collinear orders", "method": {"name": "r²SCAN", "program": "dft", "known_error": "On metals with no moment on V to Ni or in an f shell in our tests, it told rightly whether a magnet has a net moment or is an antiferromagnet in 4 of 7, gave moments to 7 of 18 that have no magnetic order, and made weak magnets' moments several times too large. Its competing phases and elements may have used any of our builds. Put on one zero, their energies agreed within 0.13 meV per atom in nine of ten, but about one magnetic run in fifty ended in another state."}, "notes": ["The moments are spins alone, and a site's is that within a sphere whose radius is about 0.4 of its atom's shortest bond.", "A label such as Ti1 counts that element's sites, in the structure's order.", "The values with spin–orbit coupling rest on a further run, with no atom moved and the spins started along c. All the others leave it out.", "r²SCAN can give a metal moments that are too large, or that the real one lacks, and can choose the wrong order."], "caution": "Some of these results are doubtful; see the notes after them.", "structure": {"cell": {"a": 2.811, "c": 19.633}, "sites": [["Ti", "2g", 0, 0, 0.2033], ["Ti", "2g", 0, 0, 0.4011], ["Ta", "1a", 0, 0, 0], ["Pt", "1d", 0.5, 0.5, 0.5], ["Pt", "2h", 0.5, 0.5, 0.1035], ["Pt", "2h", 0.5, 0.5, 0.3025]], "relaxed_in": "r²SCAN", "starting_structure": "a calculated one from the Alexandria database"}, "values": {"magnetic_order": "antiferromagnetic", "kind_of_order_is_decided_in_this_method": false, "net_moment_μB_per_formula_unit": 0.0, "site_moments_μB": {"Ti1": [0.62, -0.62], "Ti2": [0.62, -0.62]}, "with_spin_orbit": {"sizes_of_spin_moments_μB": {"Ti": 0.59}}, "without_it_on_the_same_k_points": {"sizes_of_spin_moments_μB": {"Ti": 0.6}}, "list_of_orders": [{"order": "the ground state's order (spins opposed in all of the Ti1–Ti2 pairs at 3.88 Å, all of the Ti2–Ti2 pairs at 3.88 Å and none of the Ti1–Ti1 pairs at 7.98 Å)", "energy_meV_per_magnetic_atom": -8.2}, {"order": "spins opposed in all of the Ti1–Ti2 pairs at 3.88 Å, all of the Ti2–Ti2 pairs at 3.88 Å and all of the Ti1–Ti1 pairs at 7.98 Å", "energy_meV_per_magnetic_atom": -7.3}, {"order": "spins opposed in all of the Ti1–Ti2 pairs at 3.88 Å, none of the Ti2–Ti2 pairs at 3.88 Å and all of the Ti1–Ti1 pairs at 7.98 Å", "energy_meV_per_magnetic_atom": -6.1}, {"order": "parallel spins", "energy_meV_per_magnetic_atom": 0}]}, "ground_state": {"method": "r²SCAN", "program": "dft", "energy_above_hull_meV_per_atom": 14}, "notes_on_the_results": {"notes": ["By their coarse meshes of k-points, the list's energies can be several meV off.", "The magnetic order is undecided, since the lowest states are too close to rank with confidence. One of them has a net moment of 1.4 μB per formula unit, and the values are for another. Spins are parallel out to 2.81 Å, and opposed in all of the Ti1–Ti2 pairs at 3.88 Å and in all of the Ti2–Ti2 pairs at 3.88 Å.", "This is the lowest state found from 28 collinear starts. The list's distances and energies, per Ti, are from rougher runs with fewer k-points, on the structure relaxed from parallel spins. With the full k-points, and relaxed only where that promised a gain, this state lies 8.4 meV per Ti below parallel spins. Relaxing this order promised next to no gain, so its structure is the one to which the parallel start relaxed. The list leaves out further states, from −4.7 up."]}}